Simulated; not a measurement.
{"material": "amorphous SiO₂/largely crystalline HfO₂ with an oxide layer of 50% Na and 50% Nb", "family": "dipole layers between amorphous silica and largely crystalline hafnia", "design": {"dopant": "Na", "codopant": "Nb", "share": 50}, "added_cations_1e14_per_cm2": {"Na": 3.63, "Nb": 3.63}, "method": "Learned potentials made this structure. NEP89 quenched the two films, and PET-MAD relaxed them, and then, with every mass set to 25 u, melted the middle of the stack at 5000 K, held it at 3200 K for 4.5 ps, cooled it to 1400 K in 9 ps and then to 100 K, and relaxed it. r²SCAN at 500 eV (PAW, Γ point, dipole correction) then relaxed it for up to 12 steps, towards 0.12 eV/Å. Atoms tagged 0 stayed where the potentials put them, and those tagged 2 moved as one body. The undoped stacks' and crystalline oxides' values were calculated beforehand in the DFT code, with the same PAW files. A threshold shift is the vacuum step of a blank, which is the same stack with a layer of HfO₂, less this stack's.", "check_against_measurements": "This method missed its check: for six elements, differences between mean shifts were 0.32 V off, where 0.25 was allowed and predicting no change gives 0.44. That supports a large change's direction, and not its size. The other quantities are unchecked. No measured shift was compared for Na. No measured shift was compared for Nb.", "limits": "There is no silicon channel, gate metal or fixed charge, and the layer was put at the interface by hand. The potentials have no explicit long-range electrostatics. PET-MAD's energies favour large dipoles more than r²SCAN's do, so it probably exaggerates differences between layers. The slab's free faces can set its gap. The melt's height is fixed by an assumed volume for each oxide, which the added thickness mostly repeats.", "note": "This is one small glass. Its step scatters from glass to glass by 0.6 to 1.2 V, depending on the layer, so only the mean of many is a prediction. A state's shares are as the DFT code divides it among the atoms, and another division would give other shares.", "zero_of_the_shifts": "The blank only adds HfO₂ to HfO₂, which should shift nothing, yet its vacuum step lies 0.26 ± 0.05 V from that of the stack with no layer, for an unknown cause. So the zero of these shifts is unsure by about that much, and those from the blank were mostly more negative than the measured ones.", "threshold_shift_of_all_cells_V": {"mean": -1.181, "standard_error": 0.086, "cells": 126, "mean_from_the_stack_with_no_layer": -0.92}, "r2SCAN": {"vacuum_step_hafnia_less_silica_eV": -0.614, "slab_gap_eV": 3.777, "highest_filled_state_shares": {"O": 0.94, "Si": 0.0, "Hf": 0.04, "Nb": 0.01, "Na": 0.0}, "lowest_empty_state_shares": {"O": 0.33, "Si": 0.0, "Hf": 0.08, "Nb": 0.59, "Na": 0.0}, "threshold_shift_V": -0.662, "largest_force_left_eV_per_angstrom": 0.117, "dopants": {"Na": {"effective_coordination_number": 3.88, "oxygen_bond_angstrom": 2.296, "share_of_its_oxygens_on_Si": 0.38, "share_of_its_oxygens_on_Hf": 0.62}, "Nb": {"effective_coordination_number": 4.55, "oxygen_bond_angstrom": 1.928, "share_of_its_oxygens_on_Si": 0.1, "share_of_its_oxygens_on_Hf": 0.76}}, "Si_O_Si_bridges": 45, "oxygens_on_one_Si": 6, "O_O_bonds": 0}, "structure_from_the_learned_potentials": {"cell_angstrom": [10.5, 10.5, 29.0], "elements": "O O O O O O Si O Si Si Si O O O O O Si Si Si O O O O O O Si Si Si O O O Si O O O O Si O O O O Si O O O O Si Si O O Si Si O O Si O O O O O Si Si Si Si O O O Si O O O Si O O Hf O O Hf Hf Hf O O O Hf O O O O Hf O O O Hf O O Hf O O O O Hf O Hf O O Hf O O O O O O Hf Hf Hf O Hf Hf O O O Hf Hf O Hf O O O Hf O Hf O O O O O O O O Hf Hf O O Hf Nb Nb O Na Nb Na O O O Na O Na O O O O O O O Nb", "tags": "01000110010010111010110110011101111010000110111101110000110000011010101022221112112112212212212122211122122221112211111112221112121121212122221111111111111111111111", "positions_angstrom": [[2.609, 7.785, 8.288], [7.893, 4.838, 11.348], [5.663, 5.964, 8.505], [4.306, 8.141, 6.34], [8.296, 1.01, 6.177], [6.915, 6.958, 12.448], [9.346, 0.104, 12.439], [8.242, 5.737, 7.5], [5.286, 4.387, 8.439], [9.942, 7.6, 12.83], [10.488, 8.053, 6.454], [6.395, 3.799, 7.43], [3.023, 2.898, 11.697], [2.153, 3.563, 5.72], [6.071, 3.756, 9.787], [1.274, 9.858, 9.378], [2.018, 4.223, 11.781], [8.825, 5.439, 6.014], [1.302, 8.259, 9.09], [3.838, 4.085, 7.777], [4.214, 1.213, 9.984], [2.876, 5.643, 11.678], [0.274, 1.742, 6.01], [7.779, 2.247, 11.081], [4.002, 1.028, 16.589], [6.728, 1.001, 6.507], [0.624, 3.317, 6.254], [3.536, 9.451, 13.503], [7.611, 6.984, 9.785], [9.713, 0.112, 10.861], [6.477, 1.127, 8.135], [5.447, 0.424, 9.219], [1.271, 4.299, 13.201], [6.378, 0.014, 10.5], [7.709, 0.194, 12.625], [6.797, 8.0, 7.524], [0.188, 3.439, 9.368], [1.538, 8.068, 5.936], [9.853, 0.628, 8.205], [2.889, 5.972, 6.265], [6.051, 10.086, 6.083], [2.259, 7.13, 11.862], [0.723, 1.965, 9.828], [4.785, 4.361, 5.36], [5.466, 1.797, 12.224], [0.994, 4.322, 10.481], [3.959, 1.568, 11.597], [0.139, 0.49, 9.592], [9.567, 6.902, 5.716], [9.045, 3.619, 9.389], [6.81, 1.114, 11.642], [7.856, 6.472, 11.302], [9.976, 4.324, 5.685], [4.895, 9.647, 8.405], [7.15, 6.618, 8.318], [6.222, 2.207, 5.523], [3.709, 8.354, 16.425], [1.468, 7.581, 10.532], [7.487, 4.775, 5.251], [0.604, 3.731, 7.809], [3.409, 4.463, 6.243], [5.507, 8.925, 7.086], [6.265, 3.812, 5.809], [7.668, 3.648, 10.297], [3.335, 8.207, 12.412], [0.049, 7.833, 8.106], [9.987, 1.294, 13.31], [2.859, 7.511, 6.705], [9.39, 7.033, 11.453], [9.984, 9.557, 6.105], [4.951, 9.194, 14.274], [9.77, 0.587, 6.598], [8.897, 3.545, 21.735], [1.904, 8.796, 21.742], [7.147, 10.21, 22.22], [3.647, 1.15, 23.749], [0.145, 4.672, 20.069], [5.699, 8.532, 16.215], [1.917, 3.221, 19.596], [5.399, 2.297, 23.323], [1.913, 7.145, 17.966], [2.038, 1.606, 18.256], [3.653, 8.842, 23.7], [0.096, 0.748, 18.337], [3.607, 7.45, 19.854], [1.9, 6.074, 21.932], [7.15, 6.401, 23.744], [0.128, 9.958, 20.051], [7.149, 4.96, 22.219], [1.9, 3.547, 21.738], [7.79, 1.976, 15.329], [5.402, 3.543, 21.736], [3.648, 10.209, 22.223], [7.143, 4.405, 20.017], [8.899, 8.794, 21.738], [7.096, 5.969, 18.257], [0.151, 6.401, 23.746], [5.398, 0.823, 21.934], [7.15, 1.152, 23.745], [8.8, 1.784, 18.453], [0.138, 5.93, 18.369], [10.245, 6.394, 16.425], [8.898, 2.298, 23.32], [3.65, 3.592, 23.694], [3.657, 4.766, 20.081], [1.901, 7.546, 23.324], [1.9, 0.824, 21.934], [0.149, 1.152, 23.747], [3.651, 6.399, 23.745], [0.231, 2.179, 19.873], [8.867, 4.73, 18.14], [5.527, 9.752, 17.864], [0.149, 10.211, 22.223], [3.65, 4.96, 22.218], [8.831, 8.642, 19.667], [7.063, 7.267, 19.821], [5.321, 3.467, 19.632], [3.604, 6.006, 18.468], [7.569, 9.299, 15.735], [1.542, 9.587, 17.765], [0.01, 8.862, 15.637], [5.4, 7.546, 23.32], [1.899, 2.297, 23.322], [0.148, 8.842, 23.698], [5.446, 8.611, 19.596], [3.675, 9.976, 19.862], [3.692, 2.262, 19.881], [8.899, 0.821, 21.932], [1.846, 8.598, 19.544], [5.398, 8.795, 21.735], [0.456, 5.588, 14.633], [7.162, 9.813, 20.11], [5.4, 6.072, 21.93], [5.719, 1.845, 18.578], [7.147, 8.843, 23.695], [0.167, 7.422, 19.791], [7.149, 3.594, 23.696], [5.315, 7.222, 17.984], [0.146, 3.594, 23.693], [0.149, 4.962, 22.22], [8.9, 7.546, 23.323], [8.9, 6.073, 21.932], [9.174, 9.596, 17.852], [9.018, 3.345, 19.599], [8.965, 8.213, 16.399], [9.496, 2.135, 15.016], [2.057, 6.608, 15.325], [7.247, 0.792, 17.233], [4.059, 0.89, 18.34], [7.324, 5.739, 14.273], [0.024, 1.288, 16.312], [7.118, 6.887, 16.297], [3.435, 0.305, 12.513], [6.135, 8.884, 12.358], [1.906, 4.665, 18.135], [2.135, 1.16, 15.529], [1.013, 7.09, 12.956], [9.358, 6.765, 14.085], [9.808, 9.176, 13.001], [9.901, 3.955, 15.122], [5.314, 4.758, 18.067], [8.811, 7.232, 18.156], [2.311, 9.522, 14.557], [1.913, 8.31, 16.129]]}, "structure_after_r2SCAN": {"cell_angstrom": [10.5, 10.5, 29.0], "elements": "O O O O O O Si O Si Si Si O O O O O Si Si Si O O O O O O Si Si Si O O O Si O O O O Si O O O O Si O O O O Si Si O O Si Si O O Si O O O O O Si Si Si Si O O O Si O O O Si O O Hf O O Hf Hf Hf O O O Hf O O O O Hf O O O Hf O O Hf O O O O Hf O Hf O O Hf O O O O O O Hf Hf Hf O Hf Hf O O O Hf Hf O Hf O O O Hf O Hf O O O O O O O O Hf Hf O O Hf Nb Nb O Na Nb Na O O O Na O Na O O O O O O O Nb", "tags": "01000110010010111010110110011101111010000110111101110000110000011010101022221112112112212212212122211122122221112211111112221112121121212122221111111111111111111111", "positions_angstrom": [[2.609, 7.785, 8.288], [7.92, 4.799, 11.325], [5.663, 5.964, 8.505], [4.306, 8.141, 6.34], [8.296, 1.01, 6.177], [6.937, 6.889, 12.461], [9.352, 0.095, 12.395], [8.242, 5.737, 7.5], [5.286, 4.387, 8.439], [9.96, 7.597, 12.792], [10.488, 8.053, 6.454], [6.395, 3.799, 7.43], [3.028, 2.846, 11.651], [2.153, 3.563, 5.72], [6.064, 3.745, 9.78], [1.272, 9.835, 9.397], [2.023, 4.156, 11.749], [8.825, 5.439, 6.014], [1.297, 8.242, 9.089], [3.838, 4.085, 7.777], [4.23, 1.211, 9.957], [2.884, 5.57, 11.634], [0.274, 1.742, 6.01], [7.748, 2.219, 11.087], [4.018, 0.892, 16.408], [6.728, 1.001, 6.507], [0.624, 3.317, 6.254], [3.52, 9.359, 13.404], [7.6, 6.967, 9.791], [9.669, 0.118, 10.809], [6.477, 1.127, 8.135], [5.457, 0.415, 9.215], [1.296, 4.197, 13.173], [6.377, -0.016, 10.492], [7.717, 0.139, 12.609], [6.797, 8.0, 7.524], [0.182, 3.41, 9.361], [1.538, 8.068, 5.936], [9.853, 0.628, 8.205], [2.889, 5.972, 6.265], [6.051, 10.086, 6.083], [2.26, 7.054, 11.799], [0.751, 1.943, 9.806], [4.785, 4.361, 5.36], [5.453, 1.74, 12.228], [0.976, 4.292, 10.473], [3.958, 1.517, 11.574], [0.144, 0.477, 9.582], [9.567, 6.902, 5.716], [9.037, 3.554, 9.369], [6.803, 1.069, 11.652], [7.872, 6.432, 11.3], [9.976, 4.324, 5.685], [4.895, 9.647, 8.405], [7.15, 6.618, 8.318], [6.222, 2.207, 5.523], [3.683, 8.374, 16.335], [1.432, 7.5, 10.493], [7.487, 4.775, 5.251], [0.604, 3.731, 7.809], [3.409, 4.463, 6.243], [5.507, 8.925, 7.086], [6.265, 3.812, 5.809], [7.662, 3.609, 10.284], [3.346, 8.139, 12.28], [0.049, 7.833, 8.106], [9.989, 1.305, 13.232], [2.859, 7.511, 6.705], [9.4, 6.996, 11.432], [9.984, 9.557, 6.105], [4.944, 9.095, 14.144], [9.77, 0.587, 6.598], [8.928, 3.349, 21.572], [1.935, 8.6, 21.578], [7.178, 10.014, 22.057], [3.678, 0.954, 23.586], [0.188, 4.507, 19.912], [5.689, 8.384, 16.064], [1.958, 3.049, 19.43], [5.43, 2.101, 23.16], [1.973, 7.0, 17.848], [2.067, 1.448, 18.09], [3.684, 8.645, 23.537], [0.104, 0.617, 18.187], [3.656, 7.26, 19.721], [1.931, 5.878, 21.769], [7.181, 6.205, 23.581], [0.146, 9.799, 19.898], [7.18, 4.764, 22.055], [1.931, 3.35, 21.574], [7.774, 1.887, 15.209], [5.433, 3.347, 21.573], [3.68, 10.013, 22.06], [7.182, 4.226, 19.852], [8.93, 8.598, 21.575], [7.13, 5.813, 18.059], [0.182, 6.204, 23.583], [5.429, 0.627, 21.771], [7.18, 0.955, 23.581], [8.793, 1.637, 18.33], [0.187, 5.792, 18.256], [10.398, 6.343, 16.311], [8.929, 2.102, 23.156], [3.682, 3.396, 23.531], [3.687, 4.572, 19.917], [1.932, 7.349, 23.161], [1.931, 0.628, 21.77], [0.18, 0.956, 23.584], [3.682, 6.203, 23.582], [0.26, 2.024, 19.706], [8.916, 4.606, 17.972], [5.565, 9.6, 17.709], [0.18, 10.015, 22.059], [3.681, 4.764, 22.055], [8.858, 8.502, 19.498], [7.072, 7.091, 19.619], [5.362, 3.289, 19.463], [3.643, 5.832, 18.326], [7.56, 9.17, 15.594], [1.522, 9.439, 17.64], [0.031, 8.791, 15.521], [5.431, 7.35, 23.157], [1.93, 2.101, 23.159], [0.18, 8.646, 23.534], [5.47, 8.437, 19.429], [3.689, 9.793, 19.687], [3.73, 2.077, 19.705], [8.93, 0.625, 21.769], [1.887, 8.446, 19.404], [5.429, 8.598, 21.572], [0.483, 5.548, 14.527], [7.183, 9.635, 19.951], [5.431, 5.876, 21.766], [5.736, 1.698, 18.375], [7.178, 8.647, 23.531], [0.192, 7.266, 19.65], [7.18, 3.398, 23.533], [5.305, 7.072, 17.775], [0.177, 3.397, 23.53], [0.18, 4.765, 22.056], [8.931, 7.35, 23.16], [8.931, 5.877, 21.769], [9.18, 9.49, 17.698], [9.043, 3.202, 19.44], [8.977, 8.112, 16.237], [9.462, 2.174, 14.91], [2.171, 6.458, 15.187], [7.261, 0.647, 17.074], [4.074, 0.731, 18.154], [7.448, 5.49, 14.195], [0.025, 1.364, 16.201], [7.144, 6.738, 16.135], [3.418, 0.236, 12.441], [6.129, 8.798, 12.249], [1.935, 4.512, 17.975], [2.106, 0.993, 15.387], [1.016, 7.016, 12.899], [9.368, 6.807, 14.068], [9.886, 9.178, 12.911], [9.673, 4.037, 14.896], [5.356, 4.604, 17.915], [8.841, 7.11, 17.971], [2.272, 9.378, 14.414], [1.914, 8.145, 16.026]]}, "run_times": ["melt and quench of 2 cells with the learned potential PET-MAD, 64 runs (164 atoms): 2,143 to 8,063 s each on 4 vCPUs (AMD EPYC, Intel Xeon).", "r²SCAN relaxation, 127 runs (164 atoms): 98 to 1,112 s each on 16 vCPUs (AMD EPYC, Intel Xeon).", "HSE06 single point, 3 runs (164 atoms): 463 to 929 s each on 16 vCPUs (AMD EPYC, Intel Xeon)."]}